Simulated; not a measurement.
{"formula": "Ba2TiSnO6", "space_group": "Fm-3m", "property": "point defect", "of": {"defect": "Ti on Sn's site"}, "method": {"name": "HSE06 supercell at one k-point, with the atoms held where r²SCAN left them after a search in PBEsol, and corrected for its size", "program": "VASP 6.6.1, with our DFT code for the band gap and the permittivities, and pydefect 0.10.1 for the correction"}, "notes": ["VASP then ran HSE06 on seven of the defect's structures and on the perfect cell, with the atoms held. Those are the states that were stable in r²SCAN or might become so, with any other spin that lay lowest in PBEsol but that neither of the two could hold, and the hybrid hasn't tested any other charge. The valence-band top is the perfect cell's highest level, moved by r²SCAN's step from its k-point to the true top, and the gap of 4.5 eV is HSE06's by our DFT code. These values leave out spin–orbit coupling, which hardly changes the ground state's gap.", "Each charge's spin was chosen at a k-point that splits degenerate levels, and in PBEsol unless another came close there, so a higher one may be the true one. An electron that might trap itself beside it wasn't sought. This Ti has no valence electron left to give once the defect's charge is 0, so at +2 the further holes are on the host's atoms. Only the nearest neighbours are listed, so longer bonds may be left out.", "The remaining notes are on the crystal's structure and ground state.", "In a wide-gap oxide of Ti, V, Nb, Ta, Mo or W, the gap in r²SCAN is typically 0 to 15% below the measured edge of absorption, by our tests."], "caution": "Some of these results are doubtful; see the notes after them.", "structure": {"cell": {"a": 8.124}, "sites": [["Ba", "8c", 0.25, 0.25, 0.25], ["Ti", "4a", 0, 0, 0], ["Sn", "4b", 0.5, 0.5, 0.5], ["O", "24e", 0.2441, 0, 0]], "relaxed_in": "r²SCAN", "starting_structure": "a calculated one from the Alexandria database"}, "values": {"host_band_gap_eV": 4.48, "stable_charges": null, "transition_levels": [{"charges": "+2/0", "above_valence_band_eV": 0.77, "below_conduction_band_eV": 3.71}, {"charges": "0/-1", "above_valence_band_eV": 3.59, "below_conduction_band_eV": 0.89}, {"charges": "-1/-2", "above_valence_band_eV": 4.14, "below_conduction_band_eV": 0.34}, {"charges": "-2/-3", "above_valence_band_eV": null, "below_conduction_band_eV": null}]}, "ground_state": {"method": "r²SCAN", "program": "our DFT code", "energy_above_hull_meV_per_atom": 0, "magnetic_order": "none"}, "notes_on_the_results": {"notes": ["Charges from +2 to −4 were calculated, in a supercell of 60 atoms whose images lie 9.9 Å apart. There, at one mean-value k-point, away from Γ, VASP relaxed 24 defect structures with PBEsol, and then, with r²SCAN, the best at each charge that the defect held. A relaxation stops, often at its first step in the second functional, once it is predicted to gain under 4 meV more in the first or 8 meV in the second, and that gain is counted. One that runs out of steps may have up to 50 meV left. The size correction (after Kumagai and Oba) uses a static permittivity of 30.", "The study in r²SCAN has these doubts. At a charge of −3, but for the move of the conduction-band bottom to HSE06's, electrons are bound hardly more deeply than in the perfect crystal, if at all, and may lie on the host. So that charge isn't counted. Whether a charge more negative than −2 is stable isn't known, since that turns on an energy that this method can't give. The hybrid ran only on its structures, so a level beside a charge of −3 isn't settled here either.", "A carrier is widely spread in the hybrid. In so small a cell its exchange with itself and the size correction then make its level too deep, so that isn't settled.", "As the Fermi level rises through the gap, the defect's charge seems to go from +2 to 0, then −1, then −2, then −3. (+2/0) lies 0.77 eV above the valence-band top and 3.71 eV below the conduction-band bottom. It takes more than one electron at once (negative U), and there the charge +1 lies 0.23 eV higher. (0/−1) lies 3.59 eV above the valence-band top and 0.89 eV below the conduction-band bottom. (−1/−2) lies 4.14 eV above the valence-band top and 0.34 eV below the conduction-band bottom. (−2/−3) isn't settled, and came out 4.23 eV above the valence-band top and 0.26 eV below the conduction-band bottom.", "Counting from the valence-band top, the study from r²SCAN's energies, in the same gap, has (+2/0) at 0.59 eV; (0/−1) at 3.71 eV; (−1/−2) at 3.90 eV; (−2/−3) at 4.16 eV. Not all of that study's levels are settled.", "At a charge of 0, it has 6 O at 2.01 Å, where Sn had 6 O at 2.08 Å. At a charge of −1, with one unpaired electron and 72% of the atoms' spin on one Ti, it has 6 O at 2.02 to 2.07 Å, where Sn had 6 O at 2.08 Å. At a charge of −2, with two unpaired electrons and 41% of the atoms' spin on one Ti, it has 6 O at 2.06 Å, where Sn had 6 O at 2.08 Å. At a charge of +2, it has 6 O at 1.84 to 2.07 Å, where Sn had 6 O at 2.08 Å, and lies 0.3 Å off the site, and 2 O atoms have moved 0.7 Å off their sites, and two O have formed a bond of 1.52 Å. At a charge of −3, with three unpaired electrons and 74% of the atoms' spin on three Ti, it has 6 O at 2.06 Å, where Sn had 6 O at 2.08 Å.", "At a charge of −3, HSE06 leaves a force of 1.8 eV/Å, net of any in the perfect cell, on an atom, so that state might gain up to some tenths of an eV by relaxing. At a charge of −3 a carrier has a wide orbital, which in so small a cell gains up to 0.16 eV too much by exchange with itself, so it may be bound that much less.", "Where Ti has a partly filled d or f shell, its levels are less sure, since its structures and spins come from semilocal functionals, and a hybrid too can misplace such a shell. That near the conduction-band bottom, and at so high a charge, (−2/−3) may not lie in the gap at all, given the error of the correction for the cell's size.", "In the study in r²SCAN, but for the move of the valence-band top to HSE06's, the last hole at a charge of +2 is bound hardly more deeply, if at all, than one that traps itself in the perfect crystal, which gains 0.24 eV with its self-interaction avoided. So it may belong or pass to the host, and that charge may not be stable. In the study in r²SCAN, the last electron at a charge of −2 is bound hardly more deeply, if at all, than one that traps itself in the perfect crystal, which gains 0.59 eV with its self-interaction avoided. So it may belong or pass to the host, and that charge may not be stable. In such a compound of Ti, HSE06's gap may be too wide as well as too narrow, and the levels' depths err with it."], "on_the_method": {"known_error": "This sort of defect wasn't checked systematically, but donors' levels deeper than 0.1 eV were 0.3 eV from measured ones on average, and anion vacancies' 0.5 eV."}}, "run_times": {"this_property": ["Our DFT code, HSE06 single point (10 atoms, 4×4×4 k-mesh): 8 s on 16 vCPUs (AMD EPYC).", "Our DFT code, r²SCAN single point with band energies (10 atoms, 5×5×5 k-mesh, bands at 4 k-points): 8 s on 4 vCPUs (Intel Xeon).", "Our DFT code, r²SCAN DFPT Γ-point phonons, permittivity and Born charges with their ground state (10 atoms, 4×4×4 k-mesh, further k-points of its own for the field's response): 24 s on 4 vCPUs (AMD EPYC).", "pydefect, finite-size charge corrections, 37 runs: 1 to 4 s each on 4 vCPUs, summing to 73 s.", "Its runs, timed or not, include those on the perfect crystal, and the semilocal search for the defect's structures."]}}